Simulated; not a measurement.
{"series": "exchange with a surface group, as the site's atoms change (reaction: SiH₂Cl₂(g) + H* → SiH₂Cl* + HCl(g); crystal: Ge; face: (001)-2×1; cover of the other sites: H)", "what_changes": "the site's atoms", "about": "These values are gathered from the members' own records, and the series may have further members that aren't given here. A pair of members is compared in the methods that have both. The methods disagree on it if two put it in opposite orders, each by more than any stated margin, and it's otherwise too close to tell if one is within that margin. Signs are counted likewise. A percentage is null where the mean size is within the margin. Agreement between methods doesn't show that they're right.", "quantities": [{"quantity": "the barrier from the lowest earlier minimum on the surface to the saddle, in eV", "methods_and_checks": ["Plane-wave PAW DFT on slabs in the DFT code, with no zero-point terms. A learned potential proposed the structures, r²SCAN+rVV10 converged them, and any other method is a single point on those. This sort of step hasn't been checked against measurements. Where 17 of our saddles' energies from the gas were set against experiments, mostly for small molecules on silicon and metals, r²SCAN+rVV10 was off by 0.38 eV on average (70% of their mean size), and too low in 16. On the same structures the error was 0.30 eV (55%) in rev-vdW-DF2, 0.28 eV (51%) in RPBE. RPBE has no dispersion term, so can put a state that dispersion binds, as it does a large adsorbed molecule, far too high. The methods' agreement is therefore also counted without it. A value “on a cluster” is a hybrid's on the slab, corrected to the named method on a cluster that is cut from it, and so isn't independent of that hybrid's."], "members": [{"member": "at a surface Ge atom", "r²SCAN+rVV10": 1.67, "CCSD(T) on a cluster": 1.97, "HSE06-D3(BJ)": 1.69, "rev-vdW-DF2": 1.53, "RPBE": 1.83, "ωB97M-V": 1.94}, {"member": "at a surface Sn atom next to Ge", "r²SCAN+rVV10": 1.54, "CCSD(T) on a cluster": 1.86, "HSE06-D3(BJ)": 1.57, "rev-vdW-DF2": 1.39, "RPBE": 1.61, "ωB97M-V": 1.86}], "agreement": {"margin": 0.03, "all methods but CCSD(T) on a cluster and RPBE": {"on_each_member's_sign": {"agree": 2, "disagree": 0}, "on_each_pair's_order": {"agree": 1, "disagree": 0}}, "all methods": {"on_each_member's_sign": {"agree": 2, "disagree": 0}, "on_each_pair's_order": {"agree": 1, "disagree": 0}}, "HSE06-D3(BJ) against r²SCAN+rVV10": {"on_each_member's_sign": {"agree": 2, "disagree": 0}, "on_each_pair's_order": {"agree": 1, "disagree": 0}, "mean_difference": 0.025, "mean_absolute_difference_as_percent_of_the_mean_size": 1.6, "mean_absolute_difference_in_changes_between_members_as_percent_of_their_mean_size": 7.7}, "rev-vdW-DF2 against r²SCAN+rVV10": {"on_each_member's_sign": {"agree": 2, "disagree": 0}, "on_each_pair's_order": {"agree": 1, "disagree": 0}, "mean_difference": -0.145, "mean_absolute_difference_as_percent_of_the_mean_size": 9.0, "mean_absolute_difference_in_changes_between_members_as_percent_of_their_mean_size": 7.7}, "ωB97M-V against r²SCAN+rVV10": {"on_each_member's_sign": {"agree": 2, "disagree": 0}, "on_each_pair's_order": {"agree": 1, "disagree": 0}, "mean_difference": 0.295, "mean_absolute_difference_as_percent_of_the_mean_size": 18.4, "mean_absolute_difference_in_changes_between_members_as_percent_of_their_mean_size": 38.5}, "CCSD(T) on a cluster against r²SCAN+rVV10": {"on_each_member's_sign": {"agree": 2, "disagree": 0}, "on_each_pair's_order": {"agree": 1, "disagree": 0}, "mean_difference": 0.31, "mean_absolute_difference_as_percent_of_the_mean_size": 19.3, "mean_absolute_difference_in_changes_between_members_as_percent_of_their_mean_size": 15.4}, "RPBE against r²SCAN+rVV10": {"on_each_member's_sign": {"agree": 2, "disagree": 0}, "on_each_pair's_order": {"agree": 1, "disagree": 0}, "mean_difference": 0.115, "mean_absolute_difference_as_percent_of_the_mean_size": 7.2, "mean_absolute_difference_in_changes_between_members_as_percent_of_their_mean_size": 69.2}}}, {"quantity": "the largest rise on the whole way from the reactants to the products, any desorption included, in eV", "methods_and_checks": ["Plane-wave PAW DFT on slabs in the DFT code, with no zero-point terms. A learned potential proposed the structures, r²SCAN+rVV10 converged them, and any other method is a single point on those. This sort of step hasn't been checked against measurements. Where 17 of our saddles' energies from the gas were set against experiments, mostly for small molecules on silicon and metals, r²SCAN+rVV10 was off by 0.38 eV on average (70% of their mean size), and too low in 16. On the same structures the error was 0.30 eV (55%) in rev-vdW-DF2, 0.28 eV (51%) in RPBE. RPBE has no dispersion term, so can put a state that dispersion binds, as it does a large adsorbed molecule, far too high. The methods' agreement is therefore also counted without it. A value “on a cluster” is a hybrid's on the slab, corrected to the named method on a cluster that is cut from it, and so isn't independent of that hybrid's."], "members": [{"member": "at a surface Ge atom", "r²SCAN+rVV10": 1.67, "CCSD(T) on a cluster": 1.97, "HSE06-D3(BJ)": 1.69, "rev-vdW-DF2": 1.53, "RPBE": 2.1, "ωB97M-V": 1.94}, {"member": "at a surface Sn atom next to Ge", "r²SCAN+rVV10": 1.54, "CCSD(T) on a cluster": 1.86, "HSE06-D3(BJ)": 1.57, "rev-vdW-DF2": 1.39, "RPBE": 1.86, "ωB97M-V": 1.86}], "agreement": {"margin": 0.03, "all methods but CCSD(T) on a cluster and RPBE": {"on_each_member's_sign": {"agree": 2, "disagree": 0}, "on_each_pair's_order": {"agree": 1, "disagree": 0}}, "all methods": {"on_each_member's_sign": {"agree": 2, "disagree": 0}, "on_each_pair's_order": {"agree": 1, "disagree": 0}}, "HSE06-D3(BJ) against r²SCAN+rVV10": {"on_each_member's_sign": {"agree": 2, "disagree": 0}, "on_each_pair's_order": {"agree": 1, "disagree": 0}, "mean_difference": 0.025, "mean_absolute_difference_as_percent_of_the_mean_size": 1.6, "mean_absolute_difference_in_changes_between_members_as_percent_of_their_mean_size": 7.7}, "rev-vdW-DF2 against r²SCAN+rVV10": {"on_each_member's_sign": {"agree": 2, "disagree": 0}, "on_each_pair's_order": {"agree": 1, "disagree": 0}, "mean_difference": -0.145, "mean_absolute_difference_as_percent_of_the_mean_size": 9.0, "mean_absolute_difference_in_changes_between_members_as_percent_of_their_mean_size": 7.7}, "ωB97M-V against r²SCAN+rVV10": {"on_each_member's_sign": {"agree": 2, "disagree": 0}, "on_each_pair's_order": {"agree": 1, "disagree": 0}, "mean_difference": 0.295, "mean_absolute_difference_as_percent_of_the_mean_size": 18.4, "mean_absolute_difference_in_changes_between_members_as_percent_of_their_mean_size": 38.5}, "CCSD(T) on a cluster against r²SCAN+rVV10": {"on_each_member's_sign": {"agree": 2, "disagree": 0}, "on_each_pair's_order": {"agree": 1, "disagree": 0}, "mean_difference": 0.31, "mean_absolute_difference_as_percent_of_the_mean_size": 19.3, "mean_absolute_difference_in_changes_between_members_as_percent_of_their_mean_size": 15.4}, "RPBE against r²SCAN+rVV10": {"on_each_member's_sign": {"agree": 2, "disagree": 0}, "on_each_pair's_order": {"agree": 1, "disagree": 0}, "mean_difference": 0.375, "mean_absolute_difference_as_percent_of_the_mean_size": 23.4, "mean_absolute_difference_in_changes_between_members_as_percent_of_their_mean_size": 84.6}}}, {"quantity": "the saddle's energy from the gas, in eV", "methods_and_checks": ["Plane-wave PAW DFT on slabs in the DFT code, with no zero-point terms. A learned potential proposed the structures, r²SCAN+rVV10 converged them, and any other method is a single point on those. This sort of step hasn't been checked against measurements. Where 17 of our saddles' energies from the gas were set against experiments, mostly for small molecules on silicon and metals, r²SCAN+rVV10 was off by 0.38 eV on average (70% of their mean size), and too low in 16. On the same structures the error was 0.30 eV (55%) in rev-vdW-DF2, 0.28 eV (51%) in RPBE. RPBE has no dispersion term, so can put a state that dispersion binds, as it does a large adsorbed molecule, far too high. The methods' agreement is therefore also counted without it. A value “on a cluster” is a hybrid's on the slab, corrected to the named method on a cluster that is cut from it, and so isn't independent of that hybrid's."], "members": [{"member": "at a surface Ge atom", "r²SCAN+rVV10": 1.38, "CCSD(T) on a cluster": 1.61, "HSE06-D3(BJ)": 1.25, "rev-vdW-DF2": 1.27, "RPBE": 2.1, "ωB97M-V": 1.57}, {"member": "at a surface Sn atom next to Ge", "r²SCAN+rVV10": 1.27, "CCSD(T) on a cluster": 1.52, "HSE06-D3(BJ)": 1.16, "rev-vdW-DF2": 1.15, "RPBE": 1.86, "ωB97M-V": 1.52}], "agreement": {"margin": 0.03, "all methods but CCSD(T) on a cluster and RPBE": {"on_each_member's_sign": {"agree": 2, "disagree": 0}, "on_each_pair's_order": {"agree": 1, "disagree": 0}}, "all methods": {"on_each_member's_sign": {"agree": 2, "disagree": 0}, "on_each_pair's_order": {"agree": 1, "disagree": 0}}, "HSE06-D3(BJ) against r²SCAN+rVV10": {"on_each_member's_sign": {"agree": 2, "disagree": 0}, "on_each_pair's_order": {"agree": 1, "disagree": 0}, "mean_difference": -0.12, "mean_absolute_difference_as_percent_of_the_mean_size": 9.1, "mean_absolute_difference_in_changes_between_members_as_percent_of_their_mean_size": 18.2}, "rev-vdW-DF2 against r²SCAN+rVV10": {"on_each_member's_sign": {"agree": 2, "disagree": 0}, "on_each_pair's_order": {"agree": 1, "disagree": 0}, "mean_difference": -0.115, "mean_absolute_difference_as_percent_of_the_mean_size": 8.7, "mean_absolute_difference_in_changes_between_members_as_percent_of_their_mean_size": 9.1}, "ωB97M-V against r²SCAN+rVV10": {"on_each_member's_sign": {"agree": 2, "disagree": 0}, "on_each_pair's_order": {"agree": 1, "disagree": 0}, "mean_difference": 0.22, "mean_absolute_difference_as_percent_of_the_mean_size": 16.6, "mean_absolute_difference_in_changes_between_members_as_percent_of_their_mean_size": 54.5}, "CCSD(T) on a cluster against r²SCAN+rVV10": {"on_each_member's_sign": {"agree": 2, "disagree": 0}, "on_each_pair's_order": {"agree": 1, "disagree": 0}, "mean_difference": 0.24, "mean_absolute_difference_as_percent_of_the_mean_size": 18.1, "mean_absolute_difference_in_changes_between_members_as_percent_of_their_mean_size": 18.2}, "RPBE against r²SCAN+rVV10": {"on_each_member's_sign": {"agree": 2, "disagree": 0}, "on_each_pair's_order": {"agree": 1, "disagree": 0}, "mean_difference": 0.655, "mean_absolute_difference_as_percent_of_the_mean_size": 49.4, "mean_absolute_difference_in_changes_between_members_as_percent_of_their_mean_size": 118.2}}}, {"quantity": "the adsorption energy, in eV", "methods_and_checks": ["Plane-wave PAW DFT on slabs in the DFT code, with no zero-point terms. A learned potential proposed the structures, r²SCAN+rVV10 converged them, and any other method is a single point on those. This sort of step hasn't been checked against measurements. Where 17 of our saddles' energies from the gas were set against experiments, mostly for small molecules on silicon and metals, r²SCAN+rVV10 was off by 0.38 eV on average (70% of their mean size), and too low in 16. On the same structures the error was 0.30 eV (55%) in rev-vdW-DF2, 0.28 eV (51%) in RPBE. RPBE has no dispersion term, so can put a state that dispersion binds, as it does a large adsorbed molecule, far too high. The methods' agreement is therefore also counted without it. A value “on a cluster” is a hybrid's on the slab, corrected to the named method on a cluster that is cut from it, and so isn't independent of that hybrid's."], "members": [{"member": "at a surface Ge atom", "r²SCAN+rVV10": -0.29, "CCSD(T) on a cluster": -0.36, "HSE06-D3(BJ)": -0.44, "rev-vdW-DF2": -0.25, "RPBE": 0.27, "ωB97M-V": -0.37}, {"member": "at a surface Sn atom next to Ge", "r²SCAN+rVV10": -0.27, "CCSD(T) on a cluster": -0.34, "HSE06-D3(BJ)": -0.4, "rev-vdW-DF2": -0.24, "RPBE": 0.26, "ωB97M-V": -0.35}], "agreement": {"margin": 0.03, "all methods but CCSD(T) on a cluster and RPBE": {"on_each_member's_sign": {"agree": 2, "disagree": 0}, "on_each_pair's_order": {"agree": 0, "disagree": 0, "too_close_to_tell": 1}}, "all methods": {"on_each_member's_sign": {"agree": 0, "disagree": 2}, "on_each_pair's_order": {"agree": 0, "disagree": 0, "too_close_to_tell": 1}}, "HSE06-D3(BJ) against r²SCAN+rVV10": {"on_each_member's_sign": {"agree": 2, "disagree": 0}, "on_each_pair's_order": {"agree": 0, "disagree": 0, "too_close_to_tell": 1}, "mean_difference": -0.14, "mean_absolute_difference_as_percent_of_the_mean_size": 50.0, "mean_absolute_difference_in_changes_between_members_as_percent_of_their_mean_size": null}, "rev-vdW-DF2 against r²SCAN+rVV10": {"on_each_member's_sign": {"agree": 2, "disagree": 0}, "on_each_pair's_order": {"agree": 0, "disagree": 0, "too_close_to_tell": 1}, "mean_difference": 0.035, "mean_absolute_difference_as_percent_of_the_mean_size": 12.5, "mean_absolute_difference_in_changes_between_members_as_percent_of_their_mean_size": null}, "ωB97M-V against r²SCAN+rVV10": {"on_each_member's_sign": {"agree": 2, "disagree": 0}, "on_each_pair's_order": {"agree": 0, "disagree": 0, "too_close_to_tell": 1}, "mean_difference": -0.08, "mean_absolute_difference_as_percent_of_the_mean_size": 28.6, "mean_absolute_difference_in_changes_between_members_as_percent_of_their_mean_size": null}, "CCSD(T) on a cluster against r²SCAN+rVV10": {"on_each_member's_sign": {"agree": 2, "disagree": 0}, "on_each_pair's_order": {"agree": 0, "disagree": 0, "too_close_to_tell": 1}, "mean_difference": -0.07, "mean_absolute_difference_as_percent_of_the_mean_size": 25.0, "mean_absolute_difference_in_changes_between_members_as_percent_of_their_mean_size": null}, "RPBE against r²SCAN+rVV10": {"on_each_member's_sign": {"agree": 0, "disagree": 2}, "on_each_pair's_order": {"agree": 0, "disagree": 0, "too_close_to_tell": 1}, "mean_difference": 0.545, "mean_absolute_difference_as_percent_of_the_mean_size": 194.6, "mean_absolute_difference_in_changes_between_members_as_percent_of_their_mean_size": null}}}, {"quantity": "the reaction energy, in eV", "methods_and_checks": ["Plane-wave PAW DFT on slabs in the DFT code, with no zero-point terms. A learned potential proposed the structures, r²SCAN+rVV10 converged them, and any other method is a single point on those. This sort of step hasn't been checked against measurements. Where 17 of our saddles' energies from the gas were set against experiments, mostly for small molecules on silicon and metals, r²SCAN+rVV10 was off by 0.38 eV on average (70% of their mean size), and too low in 16. On the same structures the error was 0.30 eV (55%) in rev-vdW-DF2, 0.28 eV (51%) in RPBE. RPBE has no dispersion term, so can put a state that dispersion binds, as it does a large adsorbed molecule, far too high. The methods' agreement is therefore also counted without it. A value “on a cluster” is a hybrid's on the slab, corrected to the named method on a cluster that is cut from it, and so isn't independent of that hybrid's."], "members": [{"member": "at a surface Ge atom", "r²SCAN+rVV10": 0.52, "CCSD(T) on a cluster": 0.45, "HSE06-D3(BJ)": 0.31, "rev-vdW-DF2": 0.45, "RPBE": 0.66, "ωB97M-V": 0.51}, {"member": "at a surface Sn atom next to Ge", "r²SCAN+rVV10": 0.51, "CCSD(T) on a cluster": 0.46, "HSE06-D3(BJ)": 0.31, "rev-vdW-DF2": 0.43, "RPBE": 0.56, "ωB97M-V": 0.51}], "agreement": {"margin": 0.03, "all methods but CCSD(T) on a cluster and RPBE": {"on_each_member's_sign": {"agree": 2, "disagree": 0}, "on_each_pair's_order": {"agree": 0, "disagree": 0, "too_close_to_tell": 1}}, "all methods": {"on_each_member's_sign": {"agree": 2, "disagree": 0}, "on_each_pair's_order": {"agree": 0, "disagree": 0, "too_close_to_tell": 1}}, "HSE06-D3(BJ) against r²SCAN+rVV10": {"on_each_member's_sign": {"agree": 2, "disagree": 0}, "on_each_pair's_order": {"agree": 0, "disagree": 0, "too_close_to_tell": 1}, "mean_difference": -0.205, "mean_absolute_difference_as_percent_of_the_mean_size": 39.8, "mean_absolute_difference_in_changes_between_members_as_percent_of_their_mean_size": null}, "rev-vdW-DF2 against r²SCAN+rVV10": {"on_each_member's_sign": {"agree": 2, "disagree": 0}, "on_each_pair's_order": {"agree": 0, "disagree": 0, "too_close_to_tell": 1}, "mean_difference": -0.075, "mean_absolute_difference_as_percent_of_the_mean_size": 14.6, "mean_absolute_difference_in_changes_between_members_as_percent_of_their_mean_size": null}, "ωB97M-V against r²SCAN+rVV10": {"on_each_member's_sign": {"agree": 2, "disagree": 0}, "on_each_pair's_order": {"agree": 0, "disagree": 0, "too_close_to_tell": 1}, "mean_difference": -0.005, "mean_absolute_difference_as_percent_of_the_mean_size": 1.0, "mean_absolute_difference_in_changes_between_members_as_percent_of_their_mean_size": null}, "CCSD(T) on a cluster against r²SCAN+rVV10": {"on_each_member's_sign": {"agree": 2, "disagree": 0}, "on_each_pair's_order": {"agree": 0, "disagree": 0, "too_close_to_tell": 1}, "mean_difference": -0.06, "mean_absolute_difference_as_percent_of_the_mean_size": 11.7, "mean_absolute_difference_in_changes_between_members_as_percent_of_their_mean_size": null}, "RPBE against r²SCAN+rVV10": {"on_each_member's_sign": {"agree": 2, "disagree": 0}, "on_each_pair's_order": {"agree": 0, "disagree": 0, "too_close_to_tell": 1}, "mean_difference": 0.095, "mean_absolute_difference_as_percent_of_the_mean_size": 18.4, "mean_absolute_difference_in_changes_between_members_as_percent_of_their_mean_size": null}}}]}